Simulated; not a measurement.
{"formula": "K8As2O", "space_group": "P-1", "property": "band gap", "method": {"name": "HSE06, without phonons or spin–orbit coupling, but for the values that name the coupling", "program": "dft", "known_error": "In our tests on 27 semiconductors to which it gave under 1 eV, HSE06 missed the measured gap by 0.2 eV on average."}, "notes": ["HSE06's band edges were sought on its k-mesh, at points where the ground state's bands lie at or near their edges, and where its own levels pointed to a narrower gap. So a place that symmetry doesn't fix is usually taken from those bands, and is only rough.", "The change that spin–orbit coupling makes to the gap is from HSE06 made self-consistent with it.", "Coordinates of k are in the reciprocal axes of the conventional cell."], "caution": "Some of these results are doubtful; see the notes after them.", "structure": {"cell": {"a": 6.654, "b": 7.997, "c": 8.662, "alpha": 107.78, "beta": 92.19, "gamma": 110.07}, "sites": [["K", "2i", -0.021, 0.0713, 0.3175], ["K", "2i", 0.1607, 0.7607, 0.0364], ["K", "2i", 0.3173, 0.6294, 0.4487], ["K", "2i", 0.3428, 0.2907, 0.0417], ["As", "2i", 0.1937, 0.3964, 0.7115], ["O", "1a", 0, 0, 0]], "relaxed_in": "r²SCAN+rVV10", "starting_structure": "a calculated one from the Alexandria database"}, "values": {"band_gap_eV": 0.18, "gap_type": "indirect", "valence_top_at": "near k = (0.37, −0.49, 0.54)", "conduction_bottom_at": "Γ", "least_direct_gap_eV": 0.26, "least_direct_gap_at": "Γ", "band_gap_with_spin_orbit_eV": 0.16, "valence_top_with_spin_orbit_at": "near k = (0.31, −0.54, 0.6)", "least_direct_gap_with_spin_orbit_eV": 0.21}, "ground_state": {"method": "r²SCAN+rVV10", "program": "dft", "energy_above_hull_meV_per_atom": 69, "band_gap_eV": 0.0, "magnetic_order": "none"}, "notes_on_the_results": {"notes": ["In so narrow a gap the coupling may have inverted the bands, which this calculation doesn't check.", "The remaining notes are on the crystal's structure and ground state.", "The ground state's bands, in r²SCAN+rVV10, touch or overlap only slightly, and that functional can close a real gap."]}, "run_times": {"this_property": ["HSE06 single point with band energies, 3 runs (11 atoms, 48 k-points): from 30 s (bands at 7 k-points) to 37 s (bands at 6 k-points) on 32 vCPUs (Intel Xeon), summing to 98 s.", "HSE06 single point with band energies, 4 runs (11 atoms): from 18 s (12 k-points, bands at 7 k-points) to 26 s (24 k-points, bands at 6 k-points) on 16 vCPUs (Intel Xeon), summing to 91 s.", "r²SCAN+SOC single point with band energies (11 atoms, 72 k-points, with a search for the band edges over many further k-points): 36 s on 16 vCPUs (Intel Xeon).", "HSE06+SOC single point with band energies, 2 runs (11 atoms, 24 k-points): 1.9 min (bands at 2 k-points) and 2.3 min (bands at 7 k-points) on 32 vCPUs (Intel Xeon).", "r²SCAN single point (11 atoms, 36 k-points): 19 s on 4 vCPUs (Intel Xeon).", "r²SCAN single point (11 atoms, 240 k-points): 34 s on 16 vCPUs (Intel Xeon).", "r²SCAN single point with band energies, 2 runs (11 atoms, 120 k-points): 14 s (bands at 22 k-points) and 33 s (bands at 314 k-points) on 16 vCPUs (Intel Xeon).", "Together these used 4.1 vCPU-hours."]}}